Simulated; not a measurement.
{"formula": "LaAg4Al", "space_group": "F-43m", "property": "relaxed structure and formation energy", "method": {"name": "r²SCAN", "program": "dft", "known_error": "On alloys and other crystals with few anions or none in our tests, it missed measured formation enthalpies by 0.05 eV per atom and volumes by 1.5% on average. Its competing phases and elements may have used any of our builds. Put on one zero, their energies agreed within 0.13 meV per atom in nine of ten, but about one magnetic run in fifty ended in another state."}, "notes": ["A learned potential took the relaxation's first steps, and DFT finished it. No distortion of lower symmetry was looked for, except any that an order of spins or orbitals brings, so the crystal may be unstable against one.", "The hull is built from a list of measured and predicted phases of these elements, in the same method. Most of those were relaxed by a learned potential and then loosely by DFT, which in a few left the potential's cell as it was.", "In our tests the cohesive energies of 22 transition metals missed by 0.4 eV per atom on average, and a compound carries its elements' errors in proportion.", "The formation energy is relative to double hcp La, fcc Ag and fcc Al.", "In an intermetallic compound, boride, carbide or silicide of a transition metal, the gap in r²SCAN can be too wide as well as too narrow."], "caution": "Some of these results are doubtful; see the notes after them.", "structure": {"cell": {"a": 7.898}, "sites": [["La", "4a", 0, 0, 0], ["Ag", "16e", 0.6243, 0.6243, 0.6243], ["Al", "4c", 0.25, 0.25, 0.25]], "relaxed_in": "r²SCAN", "before_relaxation": {"source": "a calculated one from the Alexandria database", "space_group": "F-43m", "cell": {"a": 7.965}, "sites": [["La", "4a", 0, 0, 0], ["Ag", "16e", 0.6244, 0.6244, 0.6244], ["Al", "4c", 0.25, 0.25, 0.25]]}}, "values": {"formation_energy_eV_per_atom": -0.177, "energy_above_hull_meV_per_atom": 100, "cohesive_energy_eV_per_atom": 3.34, "band_gap_eV": 0.13, "gap_is_direct": false, "least_direct_gap_eV": 0.55, "density_g_per_cm3": 8.05, "volume_Å3_per_atom": 20.53, "magnetic_order": "none", "dimensions_of_bonding": 3, "is_polar": false, "nearest_neighbours_Å": {"Ag–Ag": 2.78, "Ag–Al": 3.27, "La–Ag": 3.28}, "neighbours": {"La": "12 Ag at 3.28 Å and 4 Al at 3.42 Å", "Ag": "6 Ag (3 at 2.78 and 3 at 2.81 Å), 3 Al at 3.27 Å and 3 La at 3.28 Å [icosahedron]", "Al": "12 Ag at 3.27 Å and 4 La at 3.42 Å"}, "lowest_mixture_of_other_formulas": [{"formula": "LaAg3Al2", "space_group": "Cmmm", "share_of_atoms": 0.5, "formation_energy_eV_per_atom": -0.359, "structure_is_from": "the Materials Project"}, {"formula": "La14Ag51", "space_group": "P-6", "share_of_atoms": 0.387, "formation_energy_eV_per_atom": -0.253, "structure_is_from": "the Materials Project"}, {"formula": "Ag", "share_of_atoms": 0.113}], "energy_above_that_mixture_meV_per_atom": 100}, "notes_on_the_results": {"notes": ["With a gap as narrow as this crystal's, r²SCAN can put the wrong valley lowest, as it does in Ge.", "Another structure of this formula, one built by analogy with a form of LaCu₄Al, in space group Cmmm, lies 92 meV per atom below the crystal. That structure has a formation energy of −0.270 eV per atom and 20.6 Å³ per atom, and is listed with 6 atoms in its primitive cell. On its own mesh of k-points, that structure's gap is zero in r²SCAN.", "No moments survive from a start with parallel spins.", "The band gap is indirect, from a point near k = (0.4, 0.4, 0) to Γ. The least direct gap lies at a point near k = (0.12, 0.12, 0.1). Here k is in the reciprocal axes of the conventional cell."]}, "run_times": {"relaxation_and_ground_state": ["The learned potential PET-MAD, first guess at the structure, which DFT may not use (6 atoms): 7 s on 4 vCPUs (AMD EPYC).", "r²SCAN single point, 5 runs (6 atoms): from 5 s (5×5×5 k-mesh, light settings) to 9 s (8×8×8 k-mesh) on 4 vCPUs (Intel Xeon), summing to 37 s.", "r²SCAN relaxation (6 atoms, 6×6×6 k-mesh, 4 steps): 11 s on 4 vCPUs (Intel Xeon).", "r²SCAN single point with band energies, 6 runs (6 atoms, 6×6×6 k-mesh): from 9 s (bands at 21 k-points) to 19 s (bands at 43 k-points) on 4 vCPUs (Intel Xeon), summing to 82 s.", "Together these used 9.1 vCPU-minutes."]}}